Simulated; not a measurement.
{"formula": "LiScO2", "space_group": "I4_1/amd", "property": "point defect", "of": {"defect": "O vacancy"}, "method": {"name": "HSE06 supercell at one k-point, with the atoms held where r²SCAN left them after a search in PBEsol, and corrected for its size", "program": "VASP 6.6.1, with our DFT code for the band gap and the permittivities, and pydefect 0.10.1 for the correction", "known_error": "Seven anion vacancies' levels were 0.5 eV from measured ones on average."}, "notes": ["Charges from +2 to 0 were calculated, in a supercell of 96 atoms whose images lie 10.0 Å apart. There, at one mean-value k-point, away from Γ, VASP relaxed six defect structures with PBEsol, and then, with r²SCAN, the best at each charge that the defect held. A relaxation stops, often at its first step in the second functional, once it is predicted to gain under 4 meV more in the first or 8 meV in the second, and that gain is counted. One that runs out of steps may have up to 50 meV left. The size correction (after Kumagai and Oba) uses a static permittivity of 17 to 35 by axis.", "The remaining notes are on the crystal's structure and ground state.", "The gap in r²SCAN is typically 20 to 30% too narrow, by our tests."], "caution": "Some of these results are doubtful; see the notes after them.", "structure": {"origin_choice": 2, "cell": {"a": 4.18, "c": 9.277}, "sites": [["Li", "4a", 0, 0.75, 0.125], ["Sc", "4b", 0, 0.25, 0.375], ["O", "8e", 0, 0.25, 0.1461]], "relaxed_in": "r²SCAN", "starting_structure": "a calculated one from the Materials Project"}, "values": {"host_band_gap_eV": 5.75, "stable_charges": [2, 1, 0], "further_charges_may_be_stable": true, "transition_levels": [{"charges": "+2/+1", "above_valence_band_eV": 3.32, "below_conduction_band_eV": 2.43}, {"charges": "+1/0", "above_valence_band_eV": 4.26, "below_conduction_band_eV": 1.5}]}, "ground_state": {"method": "r²SCAN", "program": "our DFT code", "energy_above_hull_meV_per_atom": 0, "magnetic_order": "none"}, "notes_on_the_results": {"notes": ["VASP then ran HSE06 on three of the defect's structures and on the perfect cell, with the atoms held. Those are the states that were stable in r²SCAN or might become so, and the hybrid hasn't tested any other charge. The valence-band top is the perfect cell's highest level, moved by r²SCAN's step from its k-point to the true top, and the gap of 5.8 eV is HSE06's by our DFT code.", "As the Fermi level rises through the gap, the defect's charge goes from +2 to +1, then 0. (+2/+1) lies 3.32 eV above the valence-band top and 2.43 eV below the conduction-band bottom. (+1/0) lies 4.26 eV above the valence-band top and 1.50 eV below the conduction-band bottom. No negative state was found to be stable in the gap.", "Counting from the valence-band top, the study from r²SCAN's energies, in the same gap, has (+2/+1) at 3.24 eV; (+1/0) at 4.28 eV.", "At a charge of +2, its 3 nearest Li (at first 2.10 to 2.52 Å away) move about 0.35 Å outwards, and its 3 nearest Sc (at first 2.11 Å away) move about 0.2 Å outwards. At a charge of +1, with one unpaired electron and 68% of the atoms' spin on three Sc, its 3 nearest Li (at first 2.10 to 2.52 Å away) move about 0.2 Å outwards, and its 3 nearest Sc (at first 2.11 Å away) move about 0.1 Å outwards. At a charge of 0, its 3 nearest Li (at first 2.10 to 2.52 Å away) move about 0.1 Å outwards, and its 3 nearest Sc (at first 2.11 Å away) move by under 0.05 Å on average.", "No run was made at a negative charge, since the search stops where PBEsol shows no level of the defect's own for more electrons, so such a state isn't ruled out.", "HSE06 often makes so wide a gap too narrow, by a few tenths of an eV or, in the widest, by over 2 eV, so levels may lie further from one edge or both than is given, and one just inside the true gap may be missed.", "The remaining notes are on the crystal's structure and ground state.", "Learned potentials relaxed some other structures of this formula and put them higher, and DFT didn't calculate them, so one may still be lower."]}, "run_times": {"this_property": ["Our DFT code, r²SCAN single point (8 atoms, 128 k-points): 4 s on 4 vCPUs (Intel Xeon 6975P-C).", "Our DFT code, HSE06 single point with band energies (8 atoms, 75 k-points, bands at 2 k-points): 14 s on 16 vCPUs (Intel Xeon).", "Our DFT code, r²SCAN single point with band energies (8 atoms, 245 k-points, bands at 4 k-points): 10 s on 4 vCPUs (Intel Xeon).", "Our DFT code, r²SCAN DFPT Γ-point phonons, permittivity and Born charges with their ground state (8 atoms, 128 k-points, further k-points of its own for the field's response): 22 s on 4 vCPUs (AMD EPYC).", "pydefect, finite-size charge corrections, 8 runs: 2 to 4 s each on 4 vCPUs (AMD EPYC), summing to 23 s.", "Its runs, timed or not, include those on the perfect crystal, and the semilocal search for the defect's structures."]}}